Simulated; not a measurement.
{"formula": "PrPdIn", "space_group": "P-62m", "property": "electron–phonon coupling and superconductivity", "method": {"name": "Harmonic phonons and their coupling to the electrons by linear response in r²SCAN, without spin–orbit coupling, and then the isotropic Eliashberg equations, with an assumed μ* of 0.13, the conventional value (arXiv:cond-mat/9604124), which we take at the phonons' root mean square energy", "program": "our DFT code", "known_error": "In our tests on 39 superconductors it gave 0.3 to 5.5 times the measured transition temperature, and typically 1.3 times, on 20 its λ was typically 1.5 times the value inferred from experiment, and a few metals that hardly superconduct, or don't, got transitions of up to 12 K, but no crystal in those tests has 4f moments."}, "notes": ["The mesh of phonons stands for a supercell 12 Å wide. The electrons' smearing of 0.4 eV, with which the phonons were calculated, can hide a weak charge-density wave. For the sums over the Fermi surface, the phonons and their coupling were interpolated onto a much denser mesh.", "Our own script gets the gap at 0 K, which is Δ and not 2Δ, from the isotropic transition by Mitrović's fit, the coherence length from that gap, and the penetration depth from λ and the plasma energy, as means over directions for a crystal without defects.", "The remaining notes are on the crystal's structure and ground state.", "Pr is calculated as trivalent, with its 4f electrons held in the core, so their moment and levels are left out. Its PAW file is pslibrary's, regenerated with an added f projector that was set by agreement with VASP."], "caution": "Some of these results are doubtful; see the notes after them.", "values": {"electron_phonon_coupling_lambda": 1.11, "lambda_by_the_element_that_moves": {"Pr": 0.4, "Pd": 0.36, "In": 0.35}, "three_lowest_branches_share_of_lambda_percent": 23, "most_strongly_coupled_share_of_the_zone_that_gives_half_of_lambda_percent": 34, "superconducting_temperature_without_4f_moments_K": 8.1, "superconducting_temperature_at_other_mu_star_without_4f_moments_K": {"0.10": 9.5, "0.16": 6.8}, "superconducting_temperature_anisotropic_without_4f_moments_K": 8.8, "superconducting_temperature_by_mcmillans_formula_without_4f_moments_K": 8.0, "superconducting_temperature_by_allen_and_dynes_formula_without_4f_moments_K": 8.5, "superconducting_gap_without_4f_moments_meV": 1.4, "gap_spread_without_4f_moments_percent": 35, "london_penetration_depth_without_4f_moments_nm": 82, "coherence_length_without_4f_moments_nm": 22, "sommerfeld_coefficient_with_phonon_enhancement_mJ_per_K2_per_mol_of_formula_units": 17, "states_of_both_spins_at_fermi_level_per_eV_per_atom": 1.16, "plasma_energy_eV": 3.5, "root_mean_square_fermi_speed_1e6_m_per_s": 0.31, "coupling_weighted_logarithmic_mean_phonon_energy_meV": 9.8, "coupling_weighted_root_mean_square_phonon_energy_meV": 11, "lambda_times_mean_square_phonon_energy_meV2": 140, "phonon_energy_below_which_half_of_lambda_lies_meV": 10, "highest_phonon_energy_meV": 21}, "structure": {"cell": {"a": 7.754, "c": 4.077}, "sites": [["Pr", "3f", 0.4136, 0, 0], ["Pd", "1a", 0, 0, 0], ["Pd", "2d", "1/3", "2/3", 0.5], ["In", "3g", 0.7516, 0, 0.5]], "relaxed_in": "r²SCAN", "starting_structure": "a calculated one from the Materials Project"}, "ground_state": {"method": "r²SCAN", "program": "our DFT code", "energy_above_hull_meV_per_atom": 0, "magnetic_order_without_4f_moments": "none"}, "notes_on_the_results": {"notes": ["The density of states is averaged over much less than 0.1 eV, and a mean over that range differs from it.", "The anisotropic transition temperature is from equations that let the gap vary over the Fermi surface, and follow the density of states away from the Fermi level. At a quarter of that temperature, the middle 90% of the states at the Fermi level have gaps of 1.15 to 1.68 meV, a spread of 35% of their mean.", "With an eighth of the points on the mesh for the Fermi surface, λ comes out within 1%, and the transition 0.1 K lower. The density of states on the mesh for the Fermi surface is 5% above the converged one, so λ is probably about as much too high. The figure that is given for the states at the Fermi level is the converged one, and not the mesh's. The phonons' own mesh wasn't refined. At q = (0, 0, 0.5) and q = (0.5, 0, 0.5) in the reciprocal axes of the cell that is given, where a distortion would double the primitive cell, the phonons are merely interpolated, so an instability there could be missed.", "The Fermi level lies on a narrow peak, where the density of states is 71% above its mean over about 0.2 eV either way. The smeared phonons don't feel that peak, and scattering would wash it out, so λ may be too high. Spin fluctuations are left out, and if they are strong here they would lower the transition, or remove it. The 4f moments of Pr, which would break the pairs and could remove any transition, are left out.", "The remaining notes are on the crystal's structure and ground state.", "Learned potentials relaxed some other structures of this formula and put them higher, and DFT didn't calculate them, so one may still be lower."]}, "run_times": {"this_property": ["Our DFT code, r²SCAN single point, 2 runs (9 atoms): 9 s (54 k-points) and 20 s (588 k-points) on 4 vCPUs (Intel Xeon).", "Our DFT code, r²SCAN relaxation (9 atoms, 225 k-points, 5 steps): 24 s on 4 vCPUs (Intel Xeon).", "Our DFT code, r²SCAN relaxation (9 atoms, 588 k-points, 6 steps): 16 s on 16 vCPUs (AMD EPYC).", "Our DFT code, r²SCAN DFPT electron–phonon coupling with its ground state, Boltzmann resistivity and Eliashberg equations (9 atoms, 324 k-points, 12-point q-mesh, 6,144-point fine k- and q-mesh): 11 min on 60 vCPUs (Intel Xeon).", "Together these used 11 vCPU-hours."]}}